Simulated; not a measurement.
{"formula": "Mn2GeS4", "space_group": "Fd-3m", "property": "relaxed structure and formation energy", "method": {"name": "r²SCAN", "program": "dft", "known_error": "On magnetic metals in our tests, it missed measured formation enthalpies by 0.08 eV per atom and volumes by 2% on average. Its competing phases and elements may have used any of our builds. Put on one zero, their energies agreed within 0.13 meV per atom in nine of ten, but about one magnetic run in fifty ended in another state."}, "notes": ["A learned potential took the relaxation's first steps, and DFT finished it. No distortion of lower symmetry was looked for, except any that an order of spins or orbitals brings, so the crystal may be unstable against one.", "The hull is built from a list of measured and predicted phases of these elements, in the same method. Most of those were relaxed by a learned potential and then loosely by DFT, which in a few left the potential's cell as it was.", "In our tests the cohesive energies of 22 transition metals missed by 0.4 eV per atom on average, and a compound carries its elements' errors in proportion.", "r²SCAN can give a metal moments that are too large, or that the real one lacks, and can choose the wrong order."], "caution": "Some of these results are doubtful; see the notes after them.", "values": {"formation_energy_eV_per_atom": -0.739, "energy_above_hull_meV_per_atom": 74, "cohesive_energy_eV_per_atom": 3.9, "band_gap_eV": 0.0, "states_at_fermi_level_per_eV_per_atom": 0.06, "unenhanced_sommerfeld_coefficient_mJ_per_K2_per_mol_of_atoms": 0.15, "density_g_per_cm3": 3.8, "volume_Å3_per_atom": 19.41, "magnetic_order": "antiferromagnetic", "kind_of_order_is_decided_in_this_method": true, "net_moment_μB_per_formula_unit": 0.0, "dimensions_of_bonding": 3, "is_polar": false, "nearest_neighbours_Å": {"Ge–S": 2.27, "Mn–S": 2.55}, "neighbours": {"Mn": "6 S at 2.55 Å [MnS₆ octahedron]", "Ge": "4 S at 2.27 Å [GeS₄ tetrahedron]", "S": "1 Ge at 2.27 Å and 3 Mn at 2.55 Å"}, "shortest_distances_of_other_pairs_Å": {"Mn–Mn": 3.64}, "lowest_mixture_of_other_formulas": [{"formula": "MnS", "space_group": "F-43m", "share_of_atoms": 0.571, "formation_energy_eV_per_atom": -1.12, "structure_is_from": "the Materials Project"}, {"formula": "GeS2", "space_group": "P2_1/c", "share_of_atoms": 0.429, "formation_energy_eV_per_atom": -0.402, "structure_is_from": "the Materials Project"}], "energy_above_that_mixture_meV_per_atom": 74}, "measured": ["Measured on Mn2GeS4 (olivine, Pnma): density 3.56 g/cm³ (pycnometry).", "Measured on Mn2GeS4 (olivine, Pnma): density 3.59 g/cm³ (X-ray density).", "Measured on Mn2GeS4 (Pnma): volume 20.55 Å³/atom (diffraction)."], "structure": {"origin_choice": 2, "cell": {"a": 10.283}, "sites": [["Mn", "16c", 0, 0, 0], ["Ge", "8b", 0.375, 0.375, 0.375], ["S", "32e", 0.2475, 0.2475, 0.2475]], "relaxed_in": "r²SCAN", "before_relaxation": {"source": "a calculated one from the Alexandria database", "space_group": "Fd-3m", "origin_choice": 2, "cell": {"a": 10.321}, "sites": [["Mn", "16c", 0, 0, 0], ["Ge", "8b", 0.375, 0.375, 0.375], ["S", "32e", 0.2392, 0.2392, 0.2392]]}}, "notes_on_the_results": {"notes": ["The states at the Fermi level are averaged over about 0.1 eV. Its bands overlap so little that this average may be what gives it most of them, so they and the Sommerfeld coefficient are only rough.", "Through its 6 S, Mn shares edges with 6 Mn, and corners with 6 Ge. Through its 4 S, Ge shares corners with 12 Mn.", "The formation energy is relative to antiferromagnetic δ-Mn (lower in r²SCAN than its usual form), diamond Ge and orthorhombic S₈.", "Another structure of this formula, in space group Pnma, lies 74 meV per atom below the crystal. That structure has a formation energy of −0.813 eV per atom and 20.6 Å³ per atom, and is listed with 28 atoms in its primitive cell. On its own mesh of k-points, that structure's gap is 1.2 eV in r²SCAN (a full calculation may find another magnetic order, and a gap that differs by about 1 eV). The Materials Project or the COD lists a sample in that space group.", "The MnS in the mixture lies 45 meV per atom below its usual form, which is in space group Fm-3m (COD 9008675).", "It has no gap, as the valence and conduction bands overlap, by at least 0.08 eV.", "Its bands, in r²SCAN, touch or overlap only slightly, and that functional can close a real gap."]}, "run_times": {"relaxation_and_ground_state": ["The learned potential PET-OMat, first guess at the structure, which DFT may not use (14 atoms): 8 s on 4 vCPUs (AMD EPYC).", "r²SCAN single point, 6 runs (14 atoms, spin-polarised): from 9 s (4×4×4 k-mesh) to 31 s (7×7×7 k-mesh) on 4 vCPUs (AMD EPYC), summing to 1.9 min.", "r²SCAN single point, 3 runs (28 atoms, spin-polarised): from 9 s (64 k-points, light settings) to 29 s (245 k-points) on 16 vCPUs (AMD EPYC), summing to 48 s.", "r²SCAN relaxation (14 atoms, 5×5×5 k-mesh, spin-polarised, 8 steps): 15 s on 16 vCPUs (AMD EPYC).", "r²SCAN single point with band energies, 3 runs (28 atoms, 245 k-points, spin-polarised): from 33 s (bands at 13 k-points) to 73 s (bands at 66 k-points) on 16 vCPUs (AMD EPYC), summing to 2.4 min.", "Together these used 63 vCPU-minutes."]}}